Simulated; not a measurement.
{"formula": "Ba2Eu2BiAsO", "space_group": "I4mm", "property": "band gap", "method": {"name": "HSE06, without phonons or spin–orbit coupling", "program": "our DFT code", "known_error": "In our tests on three rock-salt chalcogenides of divalent europium, HSE06's gap was 1 to 1.5 eV narrower than the measured one, and we have no test on its other compounds."}, "notes": ["With divalent europium this gap depends on the code: VASP's is usually about 0.3 eV narrower than our DFT code's.", "Spin–orbit coupling, which is left out, may narrow or close this gap.", "In our tests on 266 insulators with bismuth, it took 0.45 eV off the gap in the median, and up to 1.7.", "HSE06 with spin–orbit coupling isn't set up here for magnets.", "Coordinates of k are in the reciprocal axes of the conventional cell.", "The remaining notes are on the crystal's structure and ground state.", "r²SCAN can make the volume of a compound of divalent Eu 5% too small."], "caution": "The crystal's structure or ground state is in some doubt; see the notes after the results.", "structure": {"cell": {"a": 4.92, "c": 17.592}, "sites": [["Ba", "2a", 0, 0, 0], ["Ba", "2a", 0, 0, 0.3428], ["Eu", "4b", 0, 0.5, 0.1594], ["Bi", "2a", 0, 0, 0.7957], ["As", "2a", 0, 0, 0.54], ["O", "2a", 0, 0, 0.1553]], "relaxed_in": "r²SCAN+rVV10", "starting_structure": "a calculated one from the Open Quantum Materials Database"}, "values": {"band_gap_eV": 0.26, "gap_type": "direct", "valence_top_at": "zone-boundary point k = (0, 0, 1)", "conduction_bottom_at": "zone-boundary point k = (0, 0, 1)", "least_direct_gap_eV": 0.26, "band_gap_with_spin_orbit_eV": null}, "ground_state": {"method": "r²SCAN+rVV10", "program": "our DFT code", "energy_above_hull_meV_per_atom": 9, "band_gap_eV": 0.0, "band_gap_with_spin_orbit_eV": 0.0, "magnetic_order": "ferromagnetic", "kind_of_order_is_decided_in_this_method": false}, "notes_on_the_results": {"notes": ["Both edges belong to the majority spin.", "The remaining notes are on the crystal's structure and ground state.", "The magnetic order is undecided, since the lowest states are too close to rank with confidence.", "r²SCAN puts europium's filled 4f states too high, which often closes a gap, and then makes its magnetic order unreliable. In that functional the crystal's electrons nearly fill whole bands, so the real one may well be a semiconductor.", "Spin–orbit coupling takes the ground state's density of states at the Fermi level from 0.11 to 0.76 per eV per atom. So large a change may come from a sharp peak, and is then unreliable.", "r²SCAN+rVV10 can choose the wrong magnetic order in a metal."]}, "run_times": {"this_property": ["Our DFT code, HSE06 single point with band energies, 5 runs (7 atoms, 64 k-points, spin-polarised): from 41 s (bands at 6 k-points) to 63 s (bands at 3 k-points) on 16 vCPUs (Intel Xeon), summing to 4.6 min.", "Our DFT code, PBEsol+U single point, 2 runs (7 atoms, 3×3×3 k-mesh, spin-polarised): 8 to 10 s each on 4 vCPUs (Intel Xeon).", "Our DFT code, PBEsol+U search for the lowest filling of the orbitals (7 atoms, 3×3×3 k-mesh, spin-polarised, light settings): 18 s on 4 vCPUs (Intel Xeon).", "Together these used 77 vCPU-minutes."]}}